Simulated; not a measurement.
{"formula": "Zr4MnZn3", "space_group": "P4/mmm", "property": "phonon-limited electrical resistivity", "method": {"name": "An attempt at harmonic phonons and their coupling to the electrons by linear response in r²SCAN, without spin–orbit coupling, and then at the Boltzmann equation, whose result our own script scales to the converged plasma energy", "program": "dft", "known_error": "In our tests it gave 0.35 to 1.6 times the measured resistivities of 37 compounds, and typically 0.85 times."}, "notes": ["The DFT code relaxed the crystal again in r²SCAN, where its volume is 3.7% smaller and its atoms move by up to 0.16 Å. Linear response gave its harmonic phonons and their coupling to the electrons, on a mesh that stands for a supercell 13 Å wide. The electrons' smearing of 0.4 eV, with which the phonons were calculated, can hide a weak charge-density wave. For the sums over the Fermi surface, the phonons and their coupling were interpolated onto a much denser mesh.", "The remaining notes are on the crystal's structure and ground state.", "r²SCAN can give a metal moments that are too large, or that the real one lacks, and can choose the wrong order."], "caution": "Some of these results are doubtful; see the notes after them.", "structure": {"cell": {"a": 3.313, "c": 13.476}, "sites": [["Zr", "2g", 0, 0, 0.1258], ["Zr", "2g", 0, 0, 0.3759], ["Mn", "1c", 0.5, 0.5, 0], ["Zn", "1d", 0.5, 0.5, 0.5], ["Zn", "2h", 0.5, 0.5, 0.2524]], "relaxed_in": "r²SCAN", "starting_structure": "a calculated one from the Alexandria database"}, "values": {"resistivity_300K_microohm_cm": null}, "ground_state": {"method": "r²SCAN", "program": "dft", "energy_above_hull_meV_per_atom": 39, "magnetic_order": "ferromagnetic", "kind_of_order_is_decided_in_this_method": false}, "notes_on_the_results": {"notes": ["No value is given. The ground state has moments, which a run in PBEsol didn't keep, and this calculation is of the crystal without them.", "The run's numbers follow all the same. They may be far off.", "By the Boltzmann equation, phonons give a perfect crystal 41.4 μΩ cm at 300 K, as the inverse of its mean conductivity. It is 32.2 in the plane of a and b, and 97.0 along c.", "Carriers, in r²SCAN: a plasma energy of 2.77 eV, 0.44 states per eV per atom at the Fermi level, and a root mean square speed of 0.35 × 10⁶ m/s. The plasma energy is a root mean square over directions. It is 3.15 in the plane of a and b, and 1.75 along c. The density of states is averaged over much less than 0.1 eV, and a mean over that range differs from it.", "Scattering: λ = 0.27, and λ_tr = 0.28 with each collision counted by how much it turns the current. Half of λ_tr comes from phonons under 16.7 meV. The lifetime, by Drude's formula, is 15.4 fs.", "In μΩ cm, the resistivity is 1207 λ_tr over the square of the plasma energy in eV, times 0.96 for how fully 300 K excites the phonons, and times 0.97 for the rest: the current favours the states that scatter least, and the bands change within kT of the Fermi level. With only the temperature and the phonons' excitation changed, as in Ziman's formula, it rises by 0.362% per K at 300 K, and falls to 6.52 μΩ cm at 77 K, where that formula errs high. Half of the resistivity at 77 K comes from phonons under 13.3 meV.", "The mean free path, weighted by the current, is 5.72 nm. A square wire 8 nm wide along a, the best of three directions at right angles, would have 51.2 μΩ cm, if its walls scatter every electron diffusely. Wires in other directions may differ: in our two tests on cubic metals, they gave up to 7% more in NiAl, and about twice as much in ReO₃.", "By Drude's formula, the resistivity is scaled from the plasma energy on the Fermi surface's mesh to the converged one. The mean free path isn't scaled, and its change with the mesh isn't given. With an eighth of the points on the mesh for the Fermi surface, the resistivity comes out within 1%, and the wire's differs by under 1%. The full mesh's density of states is within 3% of the converged one. The phonons' own mesh wasn't refined. At q = (0, 0, 0.5), q = (0.5, 0, 0.5) and q = (0.5, 0.5, 0.5) in the reciprocal axes of the cell that is given, where a distortion would double the primitive cell, the phonons are merely interpolated, so an instability there could be missed.", "The remaining notes are on the crystal's structure and ground state.", "The magnetic order is undecided, since the lowest states are too close to rank with confidence."]}, "run_times": {"this_property": ["r²SCAN single point, 2 runs (8 atoms): 9 s (64 k-points) and 27 s (676 k-points) on 4 vCPUs (Intel Xeon).", "r²SCAN relaxation (8 atoms, 256 k-points, 6 steps): 20 s on 4 vCPUs (Intel Xeon).", "r²SCAN DFPT electron–phonon coupling with its ground state, Boltzmann resistivity and Eliashberg equations (8 atoms, 432 k-points, 16-point q-mesh, 8,192-point fine k- and q-mesh): 13 min on 60 vCPUs (Intel Xeon).", "Together these used 13 vCPU-hours."]}}